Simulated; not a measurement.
{"formula": "Mg2TaN3", "space_group": "C2/m", "property": "point defect", "of": {"defect": "W on Ta's site"}, "method": {"name": "HSE06 supercell at one k-point, with the atoms held where r²SCAN left them after a search in PBEsol, and corrected for its size", "program": "VASP 6.6.1, with our DFT code for the band gap and the permittivities, and pydefect 0.10.1 for the correction", "known_error": "Twenty donors' levels were 0.13 eV from measured ones on average, but the eight deeper than 0.1 eV were 0.3 off and the worst 1.2."}, "notes": ["Charges from +1 to −1 were calculated, in a supercell of 96 atoms whose images lie 10.7 Å apart. There, at one mean-value k-point, away from Γ, VASP relaxed eleven defect structures with PBEsol, and then, with r²SCAN, the best at each charge that the defect held. A relaxation stops, often at its first step in the second functional, once it is predicted to gain under 4 meV more in the first or 8 meV in the second, and that gain is counted. One that runs out of steps may have up to 50 meV left. The size correction (after Kumagai and Oba) uses a static permittivity of 22 to 81 by axis.", "Where W has a partly filled d or f shell, its levels are less sure, since its structures and spins come from semilocal functionals, and a hybrid too can misplace such a shell.", "Only the nearest neighbours are listed, so longer bonds may be left out.", "The remaining notes are on the crystal's structure and ground state.", "The gap in r²SCAN is typically 20 to 30% too narrow, by our tests."], "caution": "Some of these results are doubtful; see the notes after them.", "values": {"host_band_gap_eV": 2.13, "stable_charges": [1, 0, -1], "further_charges_may_be_stable": true, "transition_levels": [{"charges": "+1/0", "above_valence_band_eV": 1.8, "below_conduction_band_eV": 0.34}, {"charges": "0/-1", "above_valence_band_eV": 2.01, "below_conduction_band_eV": 0.12}]}, "structure": {"cell": {"a": 5.35, "b": 9.251, "c": 5.351, "beta": 109.64}, "sites": [["Mg", "2a", 0, 0, 0], ["Mg", "2d", 0, 0.5, 0.5], ["Mg", "4g", 0, 0.3372, 0], ["Ta", "4h", 0, 0.168, 0.5], ["N", "4i", 0.2308, 0, 0.7377], ["N", "8j", 0.2479, 0.1743, 0.2672]], "relaxed_in": "r²SCAN", "starting_structure": "a guess, made by putting other elements into another crystal's structure, and relaxing or resizing it with learned potentials"}, "ground_state": {"method": "r²SCAN", "program": "our DFT code", "energy_above_hull_meV_per_atom": 0, "magnetic_order": "none"}, "notes_on_the_results": {"notes": ["VASP then ran HSE06 on four of the defect's structures and on the perfect cell, with the atoms held. Those are the states that were stable in r²SCAN or might become so, with any other spin that lay lowest in PBEsol but that neither of the two could hold, and the hybrid hasn't tested any other charge. The valence-band top is the perfect cell's highest level, moved by r²SCAN's step from its k-point to the true top, and the gap of 2.1 eV is HSE06's by our DFT code. These values leave out spin–orbit coupling, which narrows the ground state's gap by 0.03 eV.", "As the Fermi level rises through the gap, the defect's charge goes from +1 to 0, then −1. (+1/0) lies 1.80 eV above the valence-band top and 0.34 eV below the conduction-band bottom. (0/−1) lies 2.01 eV above the valence-band top and 0.12 eV below the conduction-band bottom.", "Counting from the valence-band top, the study from r²SCAN's energies, in the same gap, has (+1/0) at 1.80 eV. That study's energy at a charge of 0 isn't plain r²SCAN's, whose self-interaction tends to spread a carrier. The trapped electron's energy is taken from its orbital, as calculated in the same structure without that carrier.", "At a charge of +1, it has 6 N at 2.01 to 2.11 Å, where Ta had 6 N at 2.09 to 2.12 Å. At a charge of 0, with one unpaired electron and 70% of the atoms' spin on one W, it has 6 N at 1.86 to 2.30 Å, where Ta had 6 N at 2.09 to 2.12 Å. At a charge of −1, it has 6 N at 2.00 to 2.26 Å, where Ta had 6 N at 2.09 to 2.12 Å.", "With self-interaction taken out, the study in r²SCAN traps an electron 0.34 eV from the conduction-band bottom, at a charge of 0. Methods can differ by half an eV or more on such a carrier, even on one structure.", "No starting structure put a second electron into the first one's distortion, so a state with two may lie lower than any here, which would deepen its level or add one.", "The charge 0 is stable by only 0.10 eV, which is within this method's error, so it may not be stable at all."]}, "run_times": {"this_property": ["Our DFT code, r²SCAN single point (12 atoms, 84 k-points): 6 s on 4 vCPUs (AMD EPYC).", "Our DFT code, HSE06 single point with band energies (12 atoms, 84 k-points, bands at 2 k-points): 51 s on 16 vCPUs (AMD EPYC).", "Our DFT code, r²SCAN single point with band energies (12 atoms, 180 k-points, bands at 4 k-points): 6 s on 4 vCPUs (AMD EPYC).", "Our DFT code, r²SCAN DFPT Γ-point phonons, permittivity and Born charges with their ground state (12 atoms, 5×5×5 k-mesh, further k-points of its own for the field's response): 26 s on 16 vCPUs (AMD EPYC).", "pydefect, finite-size charge corrections, 18 runs: 2 to 4 s each on 4 vCPUs (AMD EPYC), summing to 53 s.", "Its runs, timed or not, include those on the perfect crystal, and the semilocal search for the defect's structures."]}}